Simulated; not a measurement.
{"formula": "CuCo2F6", "space_group": "P4_2/mnm", "property": "band gap", "method": {"name": "HSE06, without phonons or spin–orbit coupling", "program": "dft", "known_error": "In our tests on 44 magnetic insulators of 3d metals, HSE06 missed the measured gap, mostly an edge of absorption, by 0.7 eV on average, and was usually too wide."}, "notes": ["Excitations within a partly filled d shell can absorb light far below this gap.", "The remaining notes are on the crystal's structure and ground state.", "r²SCAN+U can choose the wrong magnetic order, or give one to a crystal that really has none."], "values": {"band_gap_eV": 3.11, "gap_type": "indirect", "valence_top_at": "Γ", "conduction_bottom_at": "M", "least_direct_gap_eV": 3.14, "least_direct_gap_at": "M", "sizes_of_the_largest_moments_within_atomic_spheres_μB": {"Co": 2.63, "Cu": 0.83}}, "structure": {"cell": {"a": 4.616, "c": 9.682}, "sites": [["Cu", "2a", 0, 0, 0], ["Co", "4e", 0, 0, 0.3332], ["F", "4f", 0.2948, 0.2948, 0], ["F", "8j", 0.3031, 0.3031, 0.3315]], "relaxed_in": "r²SCAN+U (U = 2.3 eV on Co)", "starting_structure": "a calculated one from the Alexandria database"}, "ground_state": {"method": "r²SCAN+U", "program": "dft", "energy_above_hull_meV_per_atom": 15, "band_gap_eV": 0.92, "magnetic_order": "antiferromagnetic"}, "run_times": {"this_property": ["HSE06 single point with band energies (18 atoms, 75 k-points, bands at 6 k-points, spin-polarised): 79 s on 16 vCPUs (AMD EPYC)."]}}